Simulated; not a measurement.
{"formula": "CrP", "space_group": "Pnma", "property": "altermagnetism and spin splitting", "method": {"name": "r²SCAN", "program": "dft", "known_error": "Its classing of a given order agreed with a second analysis for all 137 antiferromagnets in our tests, so it is as sure as the calculated order and structure."}, "notes": ["The remaining notes are on the crystal's structure and ground state.", "A non-collinear magnetic order, of which none was calculated, may be lower.", "r²SCAN can give a metal moments that are too large, or that the real one lacks, and can choose the wrong order."], "caution": "The crystal's structure or ground state is in some doubt; see the notes after the results.", "structure": {"cell": {"a": 5.367, "b": 3.481, "c": 5.963}, "sites": [["Cr", "4c", 0.0123, 0.25, 0.2078], ["P", "4c", 0.1995, 0.25, 0.5785]], "relaxed_in": "r²SCAN", "starting_structure": "a calculated one from the Materials Project"}, "values": {"is_altermagnet": false, "largest_spin_moment_within_a_sphere_μB": 2.32, "best_other_order_less_best_altermagnet_meV_per_magnetic_atom": -118}, "ground_state": {"method": "r²SCAN", "program": "dft", "energy_above_hull_meV_per_atom": 0, "magnetic_order": "antiferromagnetic"}, "notes_on_the_results": {"notes": ["In the calculated order, spins are opposed in all of the Cr–Cr pairs at 2.73 Å and in all at 3.03 Å. The real crystal's pattern can be another.", "It isn't an altermagnet, since an inversion takes one spin's atoms to the other's, which makes the two spins' bands the same at every k-point. Of the orders that were searched, the best altermagnet lies 118 meV per Cr higher. That compares the best order of each sort on the structure and k-points of the search's rougher runs, and so leaves out what each gains by relaxing.", "The remaining notes are on the crystal's structure and ground state.", "Learned potentials relaxed some other structures of this formula and put them higher, and DFT didn't calculate them, so one may still be lower."]}}